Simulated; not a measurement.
{"fragment": "SiH3SiH2", "formula": "Si2H5", "covered_by": "Cl*, 10 in the cell, or 8.0 a nm²", "face": "tetragonal WSi₂(112)", "about": "Part of a network of reactions for the thermal atomic layer deposition of WSi2 on itself. The slab was cut from the crystal at rev-vdW-DF2's lattice (a = 3.226, c = 7.858 Å), and is 8.4 Å thick, with its lowest 57% of atoms held and Si outermost. In rev-vdW-DF2 it had the lowest surface energy of 19 endings of 9 low-index faces that aren't polar, each in its smallest cell, at chemical potentials midway between those of the film's equilibria with its two neighbouring solids. In rev-vdW-DF2's tests of this slab with Cl, CO and an adatom, a finer k-mesh than the energies' moved an energy of adsorption by up to 0.005 eV (0.3%), a wider cell (where the site was the same) by 0.04 eV (2.4%), and more held layers by 0.09 eV (5.5%), where the percentages are of those energies' mean size. Its outer atoms shift off their symmetric places, in patterns that lie within 0.02 eV a cell of one another. The film is taken to be this form of the crystal, though it may grow in another, or be amorphous.", "method": "Plane-wave PAW DFT in our DFT code. rev-vdW-DF2 made the structures and vibrations, from starts that learned potentials proposed, and r²SCAN+rVV10, optB88-vdW and RPBE are single points on those structures. optB88-vdW is close kin to rev-vdW-DF2, so their agreement shows little. RPBE has no dispersion, so it binds large fragments too weakly, to the slab and to each other. A star marks what is adsorbed. Energies are electronic, with no zero-point energy unless they say so. PET-MAD ran with D3 dispersion. The slab is W24Si60, with its lowest 48 atoms held, in a cell of 1.24 nm² by 27.5 Å, with a dipole correction. Its k-mesh is 2×2 shifted for structures and 3×3 for energies, which are extrapolated from a Gaussian smearing of 0.2 eV. Each energy had a search for lower electronic states. rev-vdW-DF2's also tested for a magnet, and the other methods have spin only where it found one. In a bond or a structure the slab's atoms are marked (s) and the layer's (l), and z is from the slab's highest atom under the layer alone. Atoms count as bonded within 1.22 times the sum of their covalent radii plus 0.1 Å, and hollows of different stacking aren't told apart. Wavenumbers are with the slab held still, so by the reduced mass the stretch of a bond to one of its atoms is too low, by up to about half where that atom is much the lighter. The layer is held still too, so the stretch of a heavy atom's bond to one of its light atoms can be several times too low. The layer's copies are spectators, and whatever the equation names is added to them. Every structure has that same count, which stay whole on the slab but are arranged anew, and its energy is taken against the layer alone, as its own search arranged it, which needn't be the lowest way. What is added can squeeze the spectators into the rest of a small cell, which can cost more than on a wide face at this coverage. Only a metal atom that is added, bare or in a complex, may bond to spectators, and not if one of its ligands is their like. Any other bond to one counts as another species, and so as another step. Whether such a layer would form, or last at a process's temperature, isn't tested here.", "the_layer_alone_in_rev-vdW-DF2": {"copies_by_their_bonds": {"Cl to 1 Si": 9, "Cl to 1 Si and 1 W": 1}, "it_rebuilds_the_face": "It moves atoms of the slab by up to about 1.8 Å."}, "known_errors": ["Against 9 binding energies of H, O and small molecules on Ru, Rh and Ir, derived from measurements, the mean absolute error was 0.33 eV (29% of the mean size) in rev-vdW-DF2, 0.49 (43%) in r²SCAN+rVV10, 0.33 (29%) in optB88-vdW and 0.29 (25%) in RPBE. In rev-vdW-DF2, all of them were too strong. RPBE's error is mostly that of NH₃ and two alkanes, which it binds too weakly or not at all. In rev-vdW-DF2, 7 differences between them of over 0.2 eV (0.61 on average) were 25% off, and 100% had the right sign. So rev-vdW-DF2 missed our pass mark (0.2 eV and 25%, with differences under 50% off and 85% right in sign). Trends between faces are barely tested. No measured case had a halogen, a precursor or a large ligand, or was on Mo or a compound.", "That check is of clean faces. Among spectators only two values were checked, water's binding among O on Ru and CO's barrier to burning among O on Rh (with 0.44 of a layer, against the measured 0.5), and the mean absolute error was 0.18 eV (20% of the mean size) in rev-vdW-DF2, 0.33 (37%) in r²SCAN+rVV10, 0.18 (21%) in optB88-vdW and 0.27 (30%) in RPBE. These are too few for a pass.", "A lower arrangement may exist. A fragment that is no step's reactant has seldom had such a start.", "Of 161 random states and tops on covered faces, a search twice as long from another seed found one lower by over 0.1 eV for 29 (18%), by 1.12 eV at most, and only a higher one for 25. It found one for 1 of the 2 that had none.", "In 14 random cases with no spin in the narrower cells, VASP's r²SCAN+rVV10 gave the saddles' heights over their two ends within 0.008 eV of this program's on average (1.0% of their mean size), and 0.04 eV at worst."], "search": "The learned potential PET-MAD relaxed 124 starts, and then 64 changes to the lowest. Some were set aside, as it bonded to a spectator (21 starts); a spectator rose out of contact with the slab (7 starts); one of the slab's atoms left its site (6 starts); it broke up (2 starts). Another learned potential relaxed the lowest again. DFT relaxed 4 of the proposed structures.", "reaction": "2 SiH4(g) → SiH3SiH2* + 1.5 H2(g)", "its_energy_eV": {"covered": {"rev-vdW-DF2": 0.16, "r²SCAN+rVV10": 0.18, "optB88-vdW": 0.17, "RPBE": 1.46, "range": "1.30 eV, 264% of their mean size (0.02 eV without RPBE)", "signs": "agree"}, "clean": {"rev-vdW-DF2": -0.96, "r²SCAN+rVV10": -1.01, "optB88-vdW": -0.98, "RPBE": -0.41}}, "rise_from_the_clean_face_eV": {"rev-vdW-DF2": 1.12, "r²SCAN+rVV10": 1.19, "optB88-vdW": 1.15, "RPBE": 1.87, "range": "0.75 eV, 56% of their mean size (0.07 eV without RPBE)", "signs": "agree"}, "in_rev-vdW-DF2": {"bonded": "Si to 1 Si", "bonded_on_the_clean_face": "Si to 1 Si", "bonds_to_the_slab_Å": {"Si1–Si(s)": [2.37]}, "own_bonds_Å": {"Si1–H2": 1.49, "Si1–H3": 1.5, "Si1–Si4": 2.36, "Si4–H5": 1.49, "Si4–H6": 1.49, "Si4–H7": 1.49}, "bader_charge_e": 0.34, "bader_charges_e": {"Si1": 1.45, "H2": -0.62, "H3": -0.62, "Si4": 2.05, "H5": -0.64, "H6": -0.64, "H7": -0.64}, "work_function_eV": {"the_layer_alone": 5.82, "with_it": 5.36}, "wavenumbers_cm-1": "45 71 89 149 181 276 407 427 503 516 614 669 842 907 910 917 2139 2153 2163 2169 2174", "to_the_nearest_spectators_Å": ["H5–Cl(l) 3.09", "Si1–Cl(l) 3.19", "Si1–Cl(l) 3.29"], "structure_Å": "Si1 0.00 0.00 2.09; H2 -1.38 0.44 2.43; H3 0.97 1.06 2.52; Si4 0.60 -2.12 2.94; H5 0.79 -3.06 1.79; H6 1.88 -2.00 3.70; H7 -0.47 -2.63 3.84; Si(s) 0.27 -0.11 -0.26; Cl(l) 0.99 -6.07 1.11; Cl(l) -2.30 -2.01 1.16; Cl(l) 2.26 0.89 -0.12"}, "notes_on_the_results": {"doubts": ["SiH3SiH2*, with the layer, moves an atom of the slab by about 1.75 Å, so it doesn't simply lie on the face as that was cut."]}, "run_times": ["a search for a fragment's layers with the learned potential PET-MAD (102 atoms): 2,910 s on 16 vCPUs (AMD EPYC).", "anneals by molecular dynamics, and relaxations with a learned potential, and not DFT (94 atoms): 142 s on one shared H100.", "relaxations with a learned potential, and not DFT, 2 runs (94 to 101 atoms): 1 to 2 s each on one shared H100.", "rev-vdW-DF2 relaxation of a slab in our DFT code, 9 runs (94 to 101 atoms): 66 to 220 s each on 16 vCPUs (AMD EPYC, Intel Xeon).", "rev-vdW-DF2 single point on a slab in our DFT code, with a search for lower electronic states, 4 runs (94 to 101 atoms): 36 to 534 s each on 16 vCPUs (AMD EPYC, Intel Xeon).", "a search for a fragment's poses with the learned potential PET-MAD (91 atoms): 154 s on 16 vCPUs (AMD EPYC).", "a search for a fragment's poses among spectators with the learned potential PET-MAD (101 atoms): 746 s on 16 vCPUs (AMD EPYC).", "r²SCAN+rVV10 single point on a slab in our DFT code, with a search for lower electronic states, 2 runs (94 to 101 atoms): 123 to 187 s each on 16 vCPUs (AMD EPYC, Intel Xeon).", "optB88-vdW single point on a slab in our DFT code, with a search for lower electronic states, 2 runs (94 to 101 atoms): 36 to 42 s each on 16 vCPUs (AMD EPYC).", "RPBE single point on a slab in our DFT code, with a search for lower electronic states, 2 runs (94 to 101 atoms): 33 to 35 s each on 16 vCPUs (AMD EPYC).", "rev-vdW-DF2 force constants of an adsorbate by finite differences in our DFT code, 2 runs (101 atoms): 267 to 311 s each on 16 vCPUs (AMD EPYC, Intel Xeon)."]}